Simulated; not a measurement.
{"material": "amorphous SiO₂/largely crystalline HfO₂ with an oxide layer of 75% Ba and 25% Ge", "family": "dipole layers between amorphous silica and largely crystalline hafnia", "design": {"dopant": "Ba", "codopant": "Ge", "share": 25}, "added_cations_1e14_per_cm2": {"Ba": 5.44, "Ge": 1.81}, "method": "Learned potentials made this structure. NEP89 quenched the two films, and PET-MAD relaxed them, and then, with every mass set to 25 u, melted the middle of the stack at 5000 K, held it at 3200 K for 4.5 ps, cooled it to 1400 K in 9 ps and then to 100 K, and relaxed it. r²SCAN at 500 eV (PAW, Γ point, dipole correction) then relaxed it for up to 12 steps, towards 0.12 eV/Å. Atoms tagged 0 stayed where the potentials put them, and those tagged 2 moved as one body. The undoped stacks' and crystalline oxides' values were calculated beforehand in the DFT code, with the same PAW files. A threshold shift is the vacuum step of a blank, which is the same stack with a layer of HfO₂, less this stack's.", "check_against_measurements": "This method missed its check: for six elements, differences between mean shifts were 0.32 V off, where 0.25 was allowed and predicting no change gives 0.44. That supports a large change's direction, and not its size. The other quantities are unchecked. No measured shift was compared for Ba. No measured shift was compared for Ge.", "limits": "There is no silicon channel, gate metal or fixed charge, and the layer was put at the interface by hand. The potentials have no explicit long-range electrostatics. PET-MAD's energies favour large dipoles more than r²SCAN's do, so it probably exaggerates differences between layers. The slab's free faces can set its gap. The melt's height is fixed by an assumed volume for each oxide, which the added thickness mostly repeats.", "note": "This is one small glass. Its step scatters from glass to glass by 0.6 to 1.2 V, depending on the layer, so only the mean of many is a prediction. A state's shares are as the DFT code divides it among the atoms, and another division would give other shares.", "zero_of_the_shifts": "The blank only adds HfO₂ to HfO₂, which should shift nothing, yet its vacuum step lies 0.26 ± 0.05 V from that of the stack with no layer, for an unknown cause. So the zero of these shifts is unsure by about that much, and those from the blank were mostly more negative than the measured ones.", "threshold_shift_of_all_cells_V": {"mean": -1.152, "standard_error": 0.093, "cells": 126, "mean_from_the_stack_with_no_layer": -0.889}, "r2SCAN": {"vacuum_step_hafnia_less_silica_eV": -2.215, "slab_gap_eV": 3.441, "highest_filled_state_shares": {"O": 0.95, "Si": 0.05, "Hf": 0.0, "Ba": 0.0, "Ge": 0.0}, "lowest_empty_state_shares": {"O": 0.39, "Si": 0.0, "Hf": 0.61, "Ba": 0.0, "Ge": 0.0}, "threshold_shift_V": 1.264, "largest_force_left_eV_per_angstrom": 0.118, "dopants": {"Ba": {"effective_coordination_number": 5.07, "oxygen_bond_angstrom": 2.674, "share_of_its_oxygens_on_Si": 0.39, "share_of_its_oxygens_on_Hf": 0.48}, "Ge": {"effective_coordination_number": 3.92, "oxygen_bond_angstrom": 1.759, "share_of_its_oxygens_on_Si": 0.12, "share_of_its_oxygens_on_Hf": 0.5}}, "Si_O_Si_bridges": 46, "oxygens_on_one_Si": 5, "O_O_bonds": 0}, "structure_from_the_learned_potentials": {"cell_angstrom": [10.5, 10.5, 30.0], "elements": "O O O O Si O O Si O O O Si O O Si O O Si O O O O O O O O O O Si O Si O Si O O Si O Si O O O O Si O Si O O Si O O Si Si Si O O Si O O O O O Si Si O Si Si O Si Si Si O O O O O O O O O O Hf Hf Hf Hf Hf O Hf O O Hf Hf O O O O O O O O Hf O O O Hf Hf O Hf O O Hf Hf O Hf O O Hf O O O O O O Hf O O Hf Hf Hf O O Hf Hf Hf O Hf O O O O O O O O O Ba O O Ba O Ba Ba O O Ge O O O Ge Ba O O Ba", "tags": "010000101011000010001100101101100111011101101010101010001111111000110110212121212221211122121222221122121221111222212111122112112111222211111221111111111111111111", "positions_angstrom": [[1.927, 1.31, 7.888], [1.227, 1.438, 12.932], [3.949, 4.829, 6.117], [0.362, 1.265, 5.767], [1.901, 1.433, 6.255], [4.692, 8.739, 5.633], [6.025, 7.103, 11.747], [2.369, 4.428, 6.247], [10.238, 9.916, 12.24], [0.579, 6.617, 7.69], [0.596, 5.094, 9.788], [4.815, 6.653, 10.774], [9.398, 4.539, 7.468], [5.057, 4.369, 8.317], [8.849, 8.543, 6.312], [2.846, 0.21, 5.74], [3.359, 1.623, 11.37], [0.757, 1.27, 9.004], [10.086, 7.746, 5.591], [2.122, 8.178, 6.112], [5.924, 10.497, 14.715], [7.865, 8.538, 10.376], [7.41, 8.107, 5.68], [7.438, 3.297, 8.693], [5.629, 2.554, 10.378], [5.612, 6.641, 6.926], [4.829, 7.811, 9.612], [1.989, 8.824, 11.907], [5.364, 5.053, 6.886], [9.714, 4.371, 11.692], [2.508, 2.384, 12.564], [6.166, 9.104, 7.751], [8.04, 3.655, 7.216], [1.762, 3.752, 11.929], [8.82, 6.233, 9.676], [9.043, 7.848, 9.454], [9.86, 1.13, 8.2], [0.233, 0.304, 13.544], [1.062, 10.02, 14.72], [0.468, 2.524, 10.01], [2.357, 2.89, 5.693], [8.464, 6.683, 12.18], [7.391, 7.889, 11.796], [6.804, 4.389, 6.405], [0.575, 3.895, 10.85], [1.598, 4.3, 7.702], [5.706, 0.7, 12.183], [5.981, 8.136, 6.443], [7.12, 9.062, 12.897], [1.528, 5.65, 5.492], [4.854, 1.238, 10.871], [9.491, 1.085, 6.612], [6.074, 3.99, 9.646], [8.904, 10.156, 6.161], [3.611, 9.394, 7.939], [0.962, 7.053, 6.173], [3.323, 2.823, 13.84], [10.443, 8.265, 10.155], [4.386, 9.042, 12.967], [1.098, 0.036, 9.999], [5.053, 5.121, 10.468], [5.702, 9.936, 13.257], [3.131, 7.986, 12.752], [8.875, 8.168, 7.886], [4.966, 9.235, 8.83], [0.256, 5.11, 8.206], [3.488, 6.818, 11.673], [8.562, 5.433, 11.09], [3.306, 9.262, 6.339], [0.73, 9.367, 11.059], [4.984, 0.024, 9.806], [8.444, 2.309, 6.392], [2.577, 6.574, 24.446], [2.55, 0.179, 20.832], [2.572, 1.325, 24.449], [2.572, 2.702, 20.337], [6.074, 9.014, 24.505], [4.354, 2.742, 18.572], [4.322, 1.364, 22.495], [0.503, 8.418, 19.613], [9.575, 5.203, 22.974], [4.325, 2.618, 24.079], [0.826, 7.866, 24.076], [9.521, 4.298, 18.939], [7.823, 7.867, 24.076], [6.013, 8.547, 17.304], [1.005, 6.65, 20.355], [9.528, 0.275, 20.784], [7.824, 1.367, 22.494], [0.825, 2.616, 24.077], [0.798, 1.764, 20.342], [2.575, 9.015, 24.508], [6.086, 4.164, 16.937], [0.826, 4.088, 22.688], [0.821, 1.366, 22.493], [2.575, 3.766, 24.506], [9.573, 6.571, 24.447], [7.822, 6.617, 22.492], [4.301, 10.393, 18.881], [2.398, 9.545, 19.044], [6.073, 6.573, 24.446], [9.575, 3.762, 24.5], [7.686, 5.467, 18.877], [2.577, 10.453, 22.98], [9.601, 9.695, 19.005], [6.074, 1.324, 24.449], [6.074, 5.203, 22.976], [9.563, 2.887, 20.565], [9.578, 5.759, 20.698], [7.64, 6.702, 20.381], [4.298, 1.492, 20.284], [7.824, 9.34, 22.689], [6.075, 10.453, 22.979], [9.575, 9.011, 24.5], [6.075, 3.765, 24.503], [7.8, 1.64, 20.355], [4.322, 6.614, 22.49], [9.874, 9.612, 16.979], [5.835, 7.847, 20.212], [8.174, 8.334, 19.39], [6.049, 5.351, 20.844], [4.324, 4.088, 22.689], [4.324, 7.865, 24.076], [0.642, 2.996, 18.559], [7.811, 0.317, 18.69], [7.825, 2.618, 24.077], [6.235, 9.421, 18.985], [6.034, 4.044, 18.966], [4.325, 9.338, 22.69], [2.579, 5.418, 20.883], [2.523, 4.055, 18.565], [4.313, 6.522, 20.418], [9.576, 10.453, 22.977], [0.828, 9.339, 22.69], [2.575, 5.203, 22.976], [7.824, 4.089, 22.688], [6.132, 0.193, 20.806], [4.307, 5.389, 18.778], [6.013, 2.678, 20.519], [2.872, 7.807, 19.926], [7.601, 3.217, 14.891], [9.575, 1.321, 24.449], [0.824, 6.614, 22.492], [0.85, 0.4, 18.832], [9.245, 1.764, 16.502], [9.399, 0.939, 14.146], [7.105, 6.14, 15.386], [7.826, 2.314, 12.574], [9.146, 4.419, 16.857], [7.955, 8.459, 15.456], [4.591, 6.663, 16.257], [2.69, 4.275, 16.676], [2.168, 8.921, 17.121], [0.772, 8.87, 16.048], [7.319, 4.45, 10.878], [7.851, 2.948, 18.751], [0.071, 7.404, 15.523], [7.554, 4.587, 15.985], [1.262, 5.288, 14.716], [2.793, 7.288, 14.151], [0.887, 5.48, 18.782], [4.641, 2.123, 15.817]]}, "structure_after_r2SCAN": {"cell_angstrom": [10.5, 10.5, 30.0], "elements": "O O O O Si O O Si O O O Si O O Si O O Si O O O O O O O O O O Si O Si O Si O O Si O Si O O O O Si O Si O O Si O O Si Si Si O O Si O O O O O Si Si O Si Si O Si Si Si O O O O O O O O O O Hf Hf Hf Hf Hf O Hf O O Hf Hf O O O O O O O O Hf O O O Hf Hf O Hf O O Hf Hf O Hf O O Hf O O O O O O Hf O O Hf Hf Hf O O Hf Hf Hf O Hf O O O O O O O O O Ba O O Ba O Ba Ba O O Ge O O O Ge Ba O O Ba", "tags": "010000101011000010001100101101100111011101101010101010001111111000110110212121212221211122121222221122121221111222212111122112112111222211111221111111111111111111", "positions_angstrom": [[1.927, 1.31, 7.888], [1.342, 1.469, 12.786], [3.949, 4.829, 6.117], [0.362, 1.265, 5.767], [1.901, 1.433, 6.255], [4.692, 8.739, 5.633], [6.025, 7.08, 11.78], [2.369, 4.428, 6.247], [10.207, 10.007, 12.18], [0.579, 6.617, 7.69], [0.595, 5.106, 9.782], [4.812, 6.664, 10.795], [9.398, 4.539, 7.468], [5.057, 4.369, 8.317], [8.849, 8.543, 6.312], [2.846, 0.21, 5.74], [3.316, 1.695, 11.127], [0.757, 1.27, 9.004], [10.086, 7.746, 5.591], [2.122, 8.178, 6.112], [5.899, 10.573, 14.632], [7.83, 8.536, 10.364], [7.41, 8.107, 5.68], [7.438, 3.297, 8.693], [5.666, 2.582, 10.376], [5.612, 6.641, 6.926], [4.837, 7.849, 9.662], [1.976, 8.872, 11.816], [5.364, 5.053, 6.886], [9.718, 4.403, 11.69], [2.581, 2.442, 12.4], [6.166, 9.104, 7.751], [8.04, 3.655, 7.216], [1.784, 3.821, 11.883], [8.818, 6.239, 9.658], [9.017, 7.856, 9.449], [9.86, 1.13, 8.2], [0.222, 0.487, 13.401], [0.955, 10.196, 14.625], [0.445, 2.522, 10.019], [2.357, 2.89, 5.693], [8.48, 6.712, 12.168], [7.373, 7.899, 11.795], [6.804, 4.389, 6.405], [0.569, 3.906, 10.833], [1.598, 4.3, 7.702], [5.586, 0.698, 12.114], [5.981, 8.136, 6.443], [7.065, 9.108, 12.847], [1.528, 5.65, 5.492], [4.829, 1.274, 10.77], [9.491, 1.085, 6.612], [6.083, 4.016, 9.631], [8.904, 10.156, 6.161], [3.611, 9.394, 7.939], [0.962, 7.053, 6.173], [3.53, 2.789, 13.601], [10.409, 8.269, 10.16], [4.336, 9.02, 13.01], [1.097, 0.026, 9.955], [5.051, 5.143, 10.451], [5.64, 9.964, 13.198], [3.049, 8.022, 12.699], [8.875, 8.168, 7.886], [4.966, 9.235, 8.83], [0.256, 5.11, 8.206], [3.48, 6.825, 11.686], [8.566, 5.462, 11.078], [3.306, 9.262, 6.339], [0.686, 9.398, 11.021], [5.027, 0.072, 9.721], [8.444, 2.309, 6.392], [2.237, 6.89, 24.179], [2.21, 0.494, 20.583], [2.233, 1.641, 24.182], [2.242, 3.0, 20.073], [5.734, 9.33, 24.238], [4.042, 3.042, 18.336], [3.982, 1.681, 22.228], [0.169, 8.736, 19.42], [9.235, 5.519, 22.708], [3.985, 2.934, 23.812], [0.486, 8.183, 23.81], [9.198, 4.602, 18.689], [7.484, 8.183, 23.809], [5.623, 8.741, 17.141], [0.681, 6.948, 20.092], [9.2, 0.581, 20.528], [7.484, 1.683, 22.227], [0.485, 2.933, 23.81], [0.468, 2.064, 20.079], [2.235, 9.331, 24.241], [5.781, 4.43, 16.709], [0.486, 4.404, 22.422], [0.481, 1.682, 22.226], [2.235, 4.082, 24.239], [9.233, 6.887, 24.18], [7.482, 6.933, 22.225], [3.968, 10.696, 18.634], [2.069, 9.834, 18.82], [5.733, 6.89, 24.18], [9.235, 4.079, 24.233], [7.356, 5.783, 18.601], [2.237, 10.769, 22.713], [9.274, 9.981, 18.768], [5.734, 1.641, 24.182], [5.734, 5.52, 22.709], [9.228, 3.189, 20.314], [9.243, 6.058, 20.432], [7.306, 7.001, 20.112], [3.97, 1.795, 20.026], [7.484, 9.656, 22.422], [5.735, 10.77, 22.712], [9.235, 9.327, 24.233], [5.735, 4.081, 24.236], [7.466, 1.936, 20.087], [3.982, 6.931, 22.223], [9.62, 9.828, 16.77], [5.507, 8.149, 20.002], [7.841, 8.62, 19.114], [5.712, 5.649, 20.573], [3.984, 4.404, 22.422], [3.984, 8.182, 23.81], [0.312, 3.291, 18.319], [7.478, 0.602, 18.422], [7.485, 2.934, 23.81], [5.897, 9.699, 18.75], [5.707, 4.343, 18.725], [3.985, 9.654, 22.423], [2.253, 5.716, 20.623], [2.206, 4.342, 18.296], [3.978, 6.825, 20.15], [9.236, 10.769, 22.71], [0.488, 9.656, 22.423], [2.235, 5.519, 22.71], [7.484, 4.406, 22.421], [5.795, 0.495, 20.555], [3.965, 5.688, 18.509], [5.686, 2.979, 20.28], [2.531, 8.112, 19.724], [7.328, 3.28, 14.796], [9.235, 1.637, 24.182], [0.484, 6.93, 22.225], [0.525, 0.7, 18.563], [9.14, 2.007, 16.297], [9.46, 1.308, 13.931], [6.869, 6.271, 15.08], [7.669, 2.366, 12.452], [8.87, 4.68, 16.617], [7.672, 8.563, 15.473], [4.312, 6.772, 15.952], [2.325, 4.502, 16.413], [1.878, 9.054, 16.976], [0.516, 9.042, 15.878], [7.319, 4.492, 10.856], [7.518, 3.248, 18.506], [-0.234, 7.61, 15.339], [7.271, 4.746, 15.752], [0.809, 5.502, 14.508], [2.537, 7.368, 14.061], [0.566, 5.789, 18.516], [4.627, 2.208, 15.674]]}, "run_times": ["melt and quench of 2 cells with the learned potential PET-MAD, 64 runs (162 atoms): 2,371 to 5,927 s each on 4 vCPUs (AMD EPYC, Intel Xeon).", "r²SCAN relaxation, 126 runs (162 atoms): 121 to 983 s each on 16 vCPUs (AMD EPYC, Intel Xeon).", "HSE06 single point, 4 runs (162 atoms): 377 to 1,024 s each on 16 vCPUs (AMD EPYC, Intel Xeon).", "r²SCAN relaxation (162 atoms): 635 s on 16 vCPUs (AMD EPYC)."]}